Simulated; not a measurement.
{"formula": "Ba2UTe4", "space_group": "Pbam", "property": "altermagnetism and spin splitting", "method": {"name": "r²SCAN+rVV10", "program": "dft", "known_error": "Its classing of a given order agreed with a second analysis for all 137 antiferromagnets in our tests, and r²SCAN overstated the largest splitting by 40% in the one metal that we set against photoemission (Yang et al., arXiv:2405.12575)."}, "notes": ["The remaining notes are on the crystal's structure and ground state.", "A partly filled 5f shell has several states in r²SCAN, and a calculation can end in one that is up to 0.1 eV per atom above the lowest, with another gap and another ranking of the magnetic orders.", "The moments on uranium are the spins alone, without the orbital moment, which opposes the spin and is usually as large or larger. The real moments on uranium, and their order, may be quite different, or they may vanish.", "r²SCAN+rVV10 can choose the wrong magnetic order, or give one to a crystal that really has none."], "caution": "Some of these results are doubtful; see the notes after them.", "structure": {"cell": {"a": 8.6, "b": 13.606, "c": 4.806}, "sites": [["Ba", "4g", 0.0882, 0.3199, 0], ["U", "2b", 0, 0, 0.5], ["Te", "4g", 0.2225, 0.0532, 0], ["Te", "4h", 0.1302, 0.7954, 0.5]], "relaxed_in": "r²SCAN+rVV10", "starting_structure": "a calculated one from the Alexandria database"}, "values": {"is_altermagnet": true, "largest_spin_moment_within_a_sphere_μB": 2.18, "wave_type": "d", "mean_splitting_in_the_top_1_eV_of_filled_states_eV": 0.012, "mean_splitting_in_the_bottom_1_eV_of_empty_states_eV": 0.002, "largest_splitting_in_those_filled_states_eV": 0.093, "is_clearly_below_other_sorts_of_order": true, "best_other_order_less_best_altermagnet_meV_per_magnetic_atom": 1.2}, "ground_state": {"method": "r²SCAN+rVV10", "program": "dft", "energy_above_hull_meV_per_atom": 37, "magnetic_order": "antiferromagnetic"}, "notes_on_the_results": {"notes": ["Those differ slightly, which adds to the error of any difference between the runs, and can by itself fail a check.", "In the calculated order, spins are parallel out to 4.81 Å, and opposed in all of the U–U pairs at 8.05 Å and in none at 8.60 Å. The real crystal's pattern can be another.", "It is an altermagnet, of d-wave type. No translation or inversion takes one spin's atoms to the other's, but a twofold screw rotation does. So the two spins' bands are split, with a sign that changes across two surfaces through Γ. Of the orders that were searched, the best that isn't an altermagnet lies 1.7 meV per U higher. That compares the best order of each sort on the structure and k-points of the search's rougher runs, and so leaves out what each gains by relaxing. An order that alternates from cell to cell is no altermagnet. For each of the 7 distinct ways to double the cell, the one that is most like this order was also run, with no atom moved from this order's own relaxed structure. The lowest of those, which alternates across the (100) planes, lies 1.2 meV per U higher. The energy that is given for the best other order counts the lowest of the doubled cells too.", "The splittings leave out spin–orbit coupling, and are between each band and the same band of the other spin at its k-point. A mean splitting is over a mesh of 251 k-points that is skewed to keep off the planes where symmetry allows no splitting. The largest splitting found in the top 1 eV of the filled states is 0.093 eV, between −1.05 and −0.96 eV from the valence top, at a point near k = (0.2, 0.33, 0.29). Bands are paired in order of energy, which understates a splitting where they cross. Here k is in the reciprocal axes of the conventional cell.", "The remaining notes are on the crystal's structure and ground state.", "In r²SCAN+rVV10, a gap as narrow as this crystal's is often half the real one, or less."]}, "run_times": {"this_property": ["r²SCAN+rVV10 single point with band energies (14 atoms, 72 k-points, bands at 125 k-points, spin-polarised): 2.9 min on 16 vCPUs (Intel Xeon).", "r²SCAN+rVV10 single point, 4 runs (spin-polarised): from 2.2 min (14 atoms, 48 k-points) to 9.7 min (28 atoms, 24 k-points) on 16 vCPUs (Intel Xeon), summing to 24 min.", "r²SCAN+rVV10 single point, 4 runs (28 atoms, 24 k-points, spin-polarised): 44 to 74 s each on 16 vCPUs (Intel Xeon), summing to 3.8 min.", "Together these used 8.3 vCPU-hours."]}}